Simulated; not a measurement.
{"formula": "Ca0.5Sr0.5SnO3", "space_group": "Pnma", "property": "random alloy", "of": {"alloy": "Ca1-xSrxSnO3", "x": 0.5}, "method": {"name": "r²SCAN on a special quasirandom cell of 120 atoms, at 0 K and without the entropy of mixing; the gap is HSE06's without spin–orbit coupling, self-consistent on one k-point, plus what a dense mesh adds in the end members, and with degenerate band edges averaged", "program": "The DFT code, and icet 4.0 for the arrangement", "known_error": "In our tests on 31 oxides and halides of Zn, Cd, Ga, In, Ge, Sn or Sb, HSE06's gap was nearly always narrower than the measured one, by 0.55 eV on average; in 15 alloys, mostly of tetrahedral semiconductors, its bowing was 0.2 eV off on average."}, "notes": ["The distances are means over each shared site's 8 nearest atoms.", "Coordinates of k are in the reciprocal axes of the conventional cell."], "structure": {"cell": {"a": 5.711, "b": 7.996, "c": 5.624}, "sites": [[{"Ca": 0.5, "Sr": 0.5}, "4c", 0.0414, 0.25, 0.4896], ["Sn", "4a", 0, 0, 0], ["O", "4c", 0.4736, 0.25, 0.5862], ["O", "8d", 0.2091, 0.5457, 0.7074]], "relaxed_in": "r²SCAN", "starting_structure": "one between the relaxed CaSnO3 and SrSnO3, both begun in the structure of CaSnO3, which is a measured one from the Crystallography Open Database"}, "values": {"band_gap_eV": 3.82, "band_gap_with_spin_orbit_eV": 3.82, "gap_type": "indirect", "valence_top_at": "zone-boundary point k = (0.5, 0, 0.5)", "conduction_bottom_at": "Γ", "least_direct_gap_eV": 4.01, "bowing_at_this_x_eV": 0.16, "end_members_gaps_in_this_structure_eV": {"CaSnO3": 4.19, "SrSnO3": 3.53}, "mixing_energy_meV_per_atom": 11.0, "interaction_parameter_eV_per_shared_site": 0.22, "formation_energy_eV_per_atom": -2.48, "density_g_per_cm3": 5.96, "volume_Å3_per_atom": 12.84, "volume_above_vegards_law_percent": 0.3, "mean_nearest_neighbour_distances_Å": {"Ca–O": 2.57, "Sr–O": 2.64}}, "ground_state": {"method": "r²SCAN", "program": "dft", "energy_above_hull_meV_per_atom": 11}, "notes_on_the_results": {"notes": ["The structure is the supercell's average, in CaSnO3's symmetry, and the atoms lie up to 0.13 Å from its sites. A learned potential took the relaxation's first steps, and DFT finished it.", "The formation energy is relative to fcc Ca, fcc Sr (ferromagnetic in r²SCAN, unlike the real metal; the moments lower that metal by about 8 meV per Sr atom), grey Sn and O₂ molecules."]}, "run_times": {"this_property": ["r²SCAN single point, 3 runs (20 atoms): from 10 s (36 k-points, spin-polarised) to 52 s (150 k-points) on 4 vCPUs, summing to 72 s.", "r²SCAN relaxation (20 atoms, 36 k-points, 5 steps): 17 s on 4 vCPUs (Intel Xeon).", "r²SCAN single point with band energies (20 atoms, 36 k-points, bands at 71 k-points): 7 s on 16 vCPUs (AMD EPYC).", "r²SCAN single point with band energies (20 atoms, 36 k-points, bands at 8 k-points): 17 s on 4 vCPUs (Intel Xeon).", "r²SCAN+SOC single point with band energies (20 atoms, 24 k-points, bands at 13 k-points): 12 s on 16 vCPUs (AMD EPYC).", "The learned potential PET-MAD, first guess at the structure, which DFT may not use (20 atoms): 12 s on 4 vCPUs (Intel Xeon).", "r²SCAN single point, 5 runs (20 atoms): from 9 s (48 k-points) to 23 s (36 k-points, spin-polarised) on 4 vCPUs, summing to 82 s.", "r²SCAN relaxation, 2 runs (20 atoms): 14 s (24 k-points, 5 steps) and 21 s (36 k-points, 4 steps) on 4 vCPUs (AMD EPYC).", "r²SCAN relaxation (120 atoms, 2×2×2 k-mesh, 4 steps): 79 s on 16 vCPUs (AMD EPYC).", "r²SCAN single point with band energies, 2 runs: 12 s (20 atoms, 36 k-points, bands at 72 k-points) and 38 s (120 atoms, 1 k-point, bands at 4 k-points) on 16 vCPUs (AMD EPYC).", "r²SCAN single point with band energies, 3 runs (20 atoms): from 5 s (6 k-points, bands at 4 k-points) to 13 s (36 k-points, bands at 18 k-points) on 4 vCPUs (AMD EPYC), summing to 26 s.", "The learned potential PET-MAD, relaxations of the shaken end members, with the choice of their supercell (120 atoms): 46 s on 4 vCPUs (Intel Xeon).", "HSE06 single point with band energies, 4 runs (20 atoms, bands at 4 k-points): from 12 s (24 k-points) to 37 s (6 k-points) on 16 vCPUs (AMD EPYC), summing to 96 s.", "icet and the learned potential PET-MAD, search for a special quasirandom structure, and its relaxation to start DFT from (120 atoms): 43 s on 4 vCPUs (Intel Xeon).", "r²SCAN+SOC single point with band energies, 2 runs (20 atoms, 6 k-points, bands at 4 k-points): 13 to 20 s each on 4 vCPUs (AMD EPYC).", "HSE06 single point with unfolded bands (120 atoms, 1 k-point, bands at 4 k-points): 76 min on 16 vCPUs (AMD EPYC).", "Together these used 22 vCPU-hours.", "Of these, the runs added for a random alloy's supercell (methods run: r²SCAN, a learned potential, HSE06, r²SCAN+SOC) used 22 vCPU-hours.", "A calculation may also rest on runs that weren't added for it.", "Its runs, timed or not, include those on its pure end members."]}}